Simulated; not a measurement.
{"formula": "Ba3Al2Sn2", "space_group": "Immm", "property": "vacancy", "of": {"defect": "Ba vacancy", "site": ["Ba", "4j", 0.5, 0, 0.182], "charge": 0}, "method": {"name": "r²SCAN supercell, relaxed in a fixed cell", "program": "dft", "known_error": "In 25 pure metals the vacancy's energy was 0.3 eV from the measured one on average and up to 1.1 eV off; no alloy or metallic compound was checked, and of magnetic compounds only two oxides, whose O vacancies were 0.3 and 0.9 eV too high."}, "notes": ["It is in a supercell of 56 atoms that repeats every 10.6 Å.", "Its cell was run without spin, so no moment was looked for.", "In the compound the chemical potential of Ba is at most its element's, and wherever it is lower, the vacancy costs less by as much.", "An element's sites are numbered in the order in which the structure lists them.", "The values leave out spin–orbit coupling."], "structure": {"cell": {"a": 4.614, "b": 5.286, "c": 20.721}, "sites": [["Ba", "2a", 0, 0, 0], ["Ba", "4j", 0.5, 0, 0.182], ["Al", "4i", 0, 0, 0.4385], ["Sn", "4j", 0.5, 0, 0.3644]], "relaxed_in": "r²SCAN", "starting_structure": "a measured one from the Crystallography Open Database"}, "values": {"formation_energy_with_its_atom_put_in_its_element_eV": 2.33, "the_same_with_no_atom_moved_eV": 2.53, "element_as": "bcc Ba (space group Im-3m)", "change_of_net_moment_muB": null}, "ground_state": {"method": "r²SCAN", "program": "dft", "energy_above_hull_meV_per_atom": 0, "magnetic_order": "none"}, "notes_on_the_results": {"notes": ["Of the sites that DFT relaxed, the cheapest is Ba2.", "Relaxing moves the nearest atoms: 2 Al by 0.02 Å inwards; 5 Sn by 0.10 Å outwards.", "A learned potential (PET-OMat) gave DFT its first guesses, and found no other low minimum by pushing the atoms around this vacancy. Also relaxed: Ba1, 0.92 eV higher (its largest move is Ba's 0.15 Å). That comparison is only on the relaxation's coarser k-points."]}, "run_times": {"this_property": ["The learned potential PET-OMat, relaxations of a supercell with a vacancy (55 atoms, 2 defect positions): 26 s on 16 vCPUs (AMD EPYC).", "r²SCAN relaxation in a fixed cell, 3 runs (12 k-points): from 25 s (55 atoms, 5 steps) to 46 s (56 atoms, 4 steps) on 16 vCPUs (AMD EPYC), summing to 1.9 min.", "r²SCAN single point, 4 runs: from 17 s (55 atoms, 12 k-points) to 2.0 min (55 atoms, 108 k-points) on 16 vCPUs (AMD EPYC), summing to 3.3 min.", "r²SCAN single point (7 atoms, 96 k-points): 12 s on 4 vCPUs (AMD EPYC).", "Together these used 90 vCPU-minutes.", "Its runs, timed or not, include those on the perfect crystal, but not any shared ones behind its element's energy."]}}